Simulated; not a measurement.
{"formula": "MnGeO", "space_group": "Pmn2_1", "property": "band gap", "method": {"name": "HSE06, without phonons or spin–orbit coupling", "program": "dft", "known_error": "In our tests HSE06 left no gap in two magnets that are measured to have one of about 1 eV or more."}, "notes": ["The calculation keeps the crystal's symmetry, so it could miss a gap that needs orbitals or charges to order, or atoms to pair.", "The remaining notes are on the crystal's structure and ground state.", "Without a U, r²SCAN can turn an insulating oxide or halide with moments into a metal.", "r²SCAN can give a metal moments that are too large, or that the real one lacks, and can choose the wrong order.", "r²SCAN's large moments on Mn made several metals' volumes over 5% too large in our tests."], "structure": {"cell": {"a": 3.023, "b": 5.806, "c": 4.674}, "sites": [["Mn", "2a", 0, 0.1841, 0], ["Ge", "2a", 0, 0.6376, 0.096], ["O", "2a", 0, 0.8686, 0.7958]], "relaxed_in": "r²SCAN", "starting_structure": "a calculated one from the Alexandria database"}, "values": {"band_gap_eV": 0.0}, "ground_state": {"method": "r²SCAN", "program": "dft", "energy_above_hull_meV_per_atom": 272, "band_gap_eV": 0.0, "magnetic_order": "antiferromagnetic"}, "run_times": {"this_property": ["HSE06 single point with band energies, 2 runs (12 atoms, 108 k-points, bands at 11 k-points, spin-polarised): 60 to 70 s each on 16 vCPUs (AMD EPYC).", "PBEsol+U single point, 2 runs (12 atoms, 18 k-points, spin-polarised): 4 to 5 s each on 4 vCPUs (AMD EPYC).", "PBEsol+U search for the lowest filling of the orbitals (12 atoms, 18 k-points, spin-polarised, light settings): 6 s on 4 vCPUs (AMD EPYC).", "Together these used 36 vCPU-minutes."]}}